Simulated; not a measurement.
{"formula": "Ba2Cu2Cd2S5", "space_group": "C2/m", "property": "effective masses", "method": {"name": "r²SCAN without spin–orbit coupling or phonons, as the bare bands' conductivity masses, averaged over each edge's carriers at 300 K", "program": "The DFT code and BoltzTraP2 26.3.1", "known_error": "In our tests against HSE06 with spin–orbit coupling, r²SCAN's mean masses were 8% off for the electrons of 12 semiconductors and 13% off for the holes of nine, which were mostly too light."}, "notes": ["A carrier's mass is the harmonic mean over directions.", "The distance to the next band is the least at one k-point, among the states within 0.1 eV of the edge.", "The remaining notes are on the crystal's structure and ground state.", "r²SCAN puts Cu's and Ag's filled d levels too high, so such a compound's gap is typically 0.6 to 1.1 eV too narrow, and can close."], "values": {"electron_mass_mₑ": 0.3, "electron_masses_by_direction_mₑ": {"along b": 0.21, "at 20° from the normal to the bc plane": 0.35, "at 20° from c": 0.43}, "electron_density_of_states_mass_mₑ": 0.3, "effective_density_of_conduction_states_at_300_K_per_cm3": 4.1e+18, "conduction_bottom_at": "Γ", "distance_to_the_next_conduction_band_eV": 0.76, "hole_mass_mₑ": 1.0, "hole_masses_by_direction_mₑ": {"at 6° from the normal to the ab plane": 0.53, "along b": 1.1, "at 6° from a": 5.2}, "hole_density_of_states_mass_mₑ": 1.3, "effective_density_of_valence_states_at_300_K_per_cm3": 3.7e+19, "valence_top_at": "Γ", "distance_to_the_next_valence_band_eV": 0.05}, "structure": {"cell": {"a": 14.717, "b": 4.102, "c": 9.204, "beta": 113.58}, "sites": [["Ba", "4i", 0.3298, 0, 0.8038], ["Cu", "4i", 0.3759, 0, 0.4533], ["Cd", "4i", 0.0503, 0, 0.7572], ["S", "2a", 0, 0, 0], ["S", "4i", 0.1285, 0, 0.4409], ["S", "4i", 0.3369, 0, 0.1852]], "relaxed_in": "r²SCAN", "starting_structure": "a calculated one from the Open Quantum Materials Database"}, "ground_state": {"method": "r²SCAN", "program": "dft", "energy_above_hull_meV_per_atom": 9, "magnetic_order": "none"}, "run_times": {"this_property": ["r²SCAN single point with band energies (11 atoms, 36 k-points, bands at 64 k-points): 31 s on 4 vCPUs (AMD EPYC).", "r²SCAN single point with band energies, 5 runs (11 atoms, 36 k-points): from 10 s (bands at 87 k-points) to 17 s (bands at 320 k-points) on 16 vCPUs (AMD EPYC), summing to 64 s.", "BoltzTraP2, band interpolation and Boltzmann transport (11 atoms, 5 bands, 609 irreducible k-points): 24 s on 4 vCPUs (Intel Xeon).", "Together these used 21 vCPU-minutes."]}}